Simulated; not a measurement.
{"material": "amorphous Al₅₅Hf₁₈La₁₆Ti₁₁ oxide", "nominal_atomic_percent": {"Al": 20.79, "Hf": 6.81, "La": 6.05, "O": 62.19, "Ti": 4.16}, "how_its_cells_were_made": "The learned potential PET-MAD-S 1.6 cooled 6 melts of about 100 atoms (starting temperature 3100 to 3400 K) at 67 to 75 K/ps, with its pressure corrected to DFT's, to 45% of their starting temperature, and then to 300 K in a few ps. VASP, in r²SCAN+rVV10 without spin, then relaxed each glass's atoms and volume at 0 K. Springs kept the hot anions from pairing. So fast a quench leaves more disorder than a real glass has, and the composition may really crystallise or unmix.", "cell": "Number 2 of 6. One cell's values scatter about the glass's.", "atoms_in_the_cell": {"Al": 22, "Hf": 7, "La": 6, "O": 64, "Ti": 4}, "structure": {"method": "A learned potential's quench, last relaxed in r²SCAN+rVV10 by our DFT code.", "cubic_cell_side_angstrom": 10.703, "positions_angstrom": {"Al": [[0.8, 1.63, 8.14], [9.03, 6.6, 3.57], [8.7, 5.74, 6.12], [10.15, 0.36, 4.25], [9.93, 9.11, 1.6], [6.97, 9.54, 10.32], [3.47, 5.47, 4.75], [0.18, 4.53, 8.52], [6.38, 9.42, 6.97], [5.98, 7.5, 5.1], [1.46, 2.25, 3.31], [5.58, 6.52, 8.21], [3.91, 5.03, 1.94], [3.59, 8.97, 8.35], [5.99, 3.68, 7.14], [9.94, 10.39, 9.88], [2.91, 0.69, 10.17], [9.42, 9.93, 7.19], [3.98, 0.96, 7.41], [4.5, 7.53, 0.21], [5.89, 1.81, 9.66], [1.82, 8.65, 0.33]], "Hf": [[6.74, 4.76, 4.03], [1.96, 10.24, 5.67], [9.71, 3.75, 2.93], [1.29, 7.14, 3.62], [4.51, 2.35, 4.77], [8.54, 7.4, 9.04], [0.06, 6.09, 0.41]], "La": [[4.47, 9.8, 3.22], [7.79, 1.06, 1.97], [3.29, 4.15, 9.51], [7.19, 4.84, 0.45], [0.71, 7.16, 7.23], [8.72, 2.43, 6.69]], "O": [[1.79, 4.72, 7.77], [9.26, 1.87, 4.34], [4.64, 2.44, 6.84], [7.16, 8.97, 8.7], [7.56, 4.6, 6.82], [8.65, 9.52, 0.23], [8.88, 4.82, 4.46], [8.8, 8.1, 2.65], [2.9, 5.88, 3.08], [7.85, 10.5, 6.71], [3.15, 2.26, 3.23], [3.63, 0.78, 1.07], [5.81, 9.28, 5.2], [7.46, 5.99, 2.44], [0.99, 4.41, 10.28], [5.13, 5.87, 5.02], [2.24, 8.81, 4.24], [2.22, 0.67, 7.49], [8.97, 7.21, 7.07], [0.4, 2.45, 1.93], [9.49, 1.3, 0.0], [6.34, 3.16, 5.27], [10.08, 0.56, 8.2], [4.95, 4.91, 7.95], [10.1, 5.97, 9.05], [3.21, 3.65, 1.11], [9.46, 4.04, 0.74], [5.69, 2.9, 0.36], [4.63, 5.81, 0.56], [10.51, 10.06, 5.77], [10.42, 5.68, 2.53], [6.78, 2.58, 8.37], [7.59, 6.69, 4.86], [3.38, 8.41, 1.22], [0.71, 2.46, 6.54], [6.95, 6.18, 9.23], [9.96, 8.94, 8.61], [7.71, 3.4, 2.62], [4.15, 1.57, 9.19], [5.94, 7.59, 6.91], [3.14, 3.84, 5.31], [2.44, 8.73, 7.04], [5.56, 7.65, 3.23], [1.53, 1.76, 9.82], [2.78, 9.71, 9.73], [4.34, 7.52, 9.11], [0.66, 7.9, 1.77], [1.97, 6.12, 5.42], [10.23, 2.96, 8.76], [1.49, 7.17, 10.12], [6.5, 0.46, 10.52], [4.83, 10.12, 7.74], [9.69, 10.46, 2.71], [5.48, 1.44, 3.08], [0.46, 9.84, 0.33], [8.95, 6.88, 0.28], [5.07, 4.15, 2.95], [3.73, 0.52, 5.37], [0.75, 3.66, 4.16], [1.17, 0.75, 4.16], [6.15, 8.17, 0.44], [10.28, 4.85, 6.67], [10.35, 7.15, 4.7], [6.7, 9.8, 2.36]], "Ti": [[4.4, 2.28, 1.73], [10.61, 2.7, 0.07], [6.99, 8.02, 2.18], [1.27, 4.05, 5.92]]}}, "density": {"method": "The volume that VASP's r²SCAN+rVV10 gave after the learned potential's quench.", "known_error": "It was 4% from the measured density (root mean square) in 45 oxide glasses and dense films.", "g_per_cm3": 5.27}, "thermal_conductivity": {"method": "Calculated by the harmonic theory of Allen and Feldman, in r²SCAN+rVV10 without spin, by our plane-wave PAW DFT code. That relaxed the cell's atoms again at its volume, to 0.003 eV/Å, and found its force constants by perturbation theory, at 500 eV and Γ. They were interpolated to 4×4×4 wavevectors, with the long-ranged forces of the Born charges. A mode's diffusivity sums its couplings to the others by the heat flux, and we gave that sum's delta function a Gaussian's standard deviation of 1.3 meV, which is four spacings of the lower half of the modes. The modes have Bose–Einstein statistics, and the structure is frozen at every temperature. Anharmonicity, the long free paths of sound waves, any electrons' heat and a film's interfaces are left out.", "known_error": "It usually reads low, and it failed its check on films. For about 55 bulk oxide glasses at room temperature, it gave a median 0.8 of the measured value, and 0.65 to 1.1 for eight in ten. About a quarter of those were measured as diffusivities, which we multiplied by our own heat capacities. For 19 oxide and nitride films the median was 0.8 too, but that range was 0.5 to 1.6, and it predicted the changes between one laboratory's films no better than assuming none. In–Zn and In–Ga–Zn oxides read 0.45 to 0.75, and no oxide of Hf or Zr could be checked. Other temperatures are nearly unchecked, and the cold values can be much lower still, as Si₃N₄'s was at 100 K.", "at_300_k_w_per_m_k": 0.985, "along_x_y_and_z_at_300_k_w_per_m_k": [0.898, 0.979, 1.08], "by_temperature_w_per_m_k": {"100 K": 0.401, "150 K": 0.613, "200 K": 0.777, "250 K": 0.898, "300 K": 0.985, "400 K": 1.1, "500 K": 1.16, "600 K": 1.2}}, "dielectric_response": {"method": "Perturbation theory in r²SCAN+rVV10 by our DFT code, on a shifted 2×2×2 mesh, with the ions' part from the harmonic modes at Γ. One soft mode can dominate that part in a cell.", "known_error": "These weren't themselves checked against measurements. In 356 oxide cells both constants were a median 2% above those of a method in VASP, whose static constant erred by about 25% against measured oxides. That one was 1.6 to 1.8 times too high for five of nine films with much La or Zr, and only 0.4 to 0.6 of the four highest measured constants, those of Nb₂O₅, SrTa₂O₆, LaLuO₃ and a bismuth borate.", "electronic_dielectric_constant": 3.65, "static_dielectric_constant": 15.2, "mean_born_charges_e": {"Al": 2.86, "Hf": 4.72, "La": 4.15, "O": -2.17, "Ti": 4.58}}, "run_times": ["r²SCAN+rVV10 relaxation, perturbation theory with a field and Allen–Feldman sums in our DFT code (103 atoms): 576 s on 16 vCPUs (AMD EPYC)."]}